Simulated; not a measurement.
{"formula": "TaRhSi", "space_group": "Pnma", "property": "Bader charges", "method": {"name": "r²SCAN, with Bader's analysis of the density", "program": "our DFT code", "known_error": "In our tests on over 100 crystals, our DFT code's and VASP's mean charges of an element differed by 0.01 e in the median, and by about 0.3 e at most, in perchlorates, where our DFT code's match a calculation with all the electrons."}, "notes": ["A Bader charge is not an oxidation state: in a salt it's usually smaller, and in an alloy it also counts how the atoms share the space.", "Our own script averages the atoms' charges, and gives any maximum of the density on a bond between two like atoms of a non-metal or metalloid to those atoms.", "Electrons between the atoms, as in an electride, count as an atom's unless the density has a maximum there.", "The values leave out spin–orbit coupling."], "values": {"mean_charges_e": {"Ta": 1.32, "Rh": -1.17, "Si": -0.15}, "mean_basin_volumes_Å3": {"Ta": 13.8, "Rh": 16.9, "Si": 12.7}}, "structure": {"cell": {"a": 6.378, "b": 3.738, "c": 7.292}, "sites": [["Ta", "4c", 0.0254, 0.25, 0.1728], ["Rh", "4c", 0.1443, 0.25, 0.564], ["Si", "4c", 0.2679, 0.25, 0.8755]], "relaxed_in": "r²SCAN", "starting_structure": "a measured one from the Crystallography Open Database"}, "ground_state": {"method": "r²SCAN", "program": "our DFT code", "energy_above_hull_meV_per_atom": 0, "magnetic_order": "none"}, "run_times": {"this_property": ["Our DFT code, r²SCAN single point with Bader charges (12 atoms, 500 k-points): 41 s on 4 vCPUs (AMD EPYC)."]}}